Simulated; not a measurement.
{"formula": "Na2Ti2Sb2O", "space_group": "I4/mmm", "property": "relaxed structure and ground state", "method": {"name": "B3LYP", "program": "dft", "in_general": "The crystal is relaxed with density functional theory in a plane-wave PAW code, using B3LYP, a hybrid functional that was fitted to molecules, with a fifth of exact exchange, with spin. DFT starts from a learned potential's guess (PET-MAD or PET-OMat) where that lies near the starting structure, and from the starting structure too where the guess goes far. A few collinear magnetic orders are tried wherever a moment survives, and the relaxation keeps the starting symmetry unless such an order lowers it. All this is at 0 K, for perfectly ordered crystals, without zero-point energy, spin–orbit coupling, a Hubbard U or long-range dispersion forces. Here r²SCAN relaxes each crystal first and searches its magnetic orders. B3LYP then relaxes it again on a coarser k-mesh, and its energy is corrected to the usual mesh by the change that r²SCAN shows between the two. In HSE06, where we tested it, that leaves an error of about 2 meV per atom in an insulator, and up to 20 in a metal. Where both functionals give a crystal no moments and a gap of over 0.15 eV, and r²SCAN shows that the coarser mesh displaces its structure, that is corrected in the same way."}, "notes": ["B3LYP began from r²SCAN's result, and ran on a coarser k-mesh. Its energy is corrected to the usual mesh by the change that r²SCAN shows between the two, which in a metal leaves it uncertain by 5 to 20 meV per atom."], "structure": {"cell": {"a": 4.242, "c": 16.625}, "sites": [["Na", "4e", 0, 0, 0.1811], ["Ti", "4c", 0, 0.5, 0], ["Sb", "4e", 0, 0, 0.3796], ["O", "2a", 0, 0, 0]], "relaxed_in": "B3LYP", "starting_structure": "a measured one from the Crystallography Open Database", "before_relaxation": {"space_group": "I4/mmm", "cell": {"a": 4.153, "c": 16.56}, "sites": [["Na", "4e", 0, 0, 0.1812], ["Ti", "4c", 0, 0.5, 0], ["Sb", "4e", 0, 0, 0.3785], ["O", "2a", 0, 0, 0]]}}, "values": {"volume_Å3_per_atom": 21.37, "density_g_per_cm3": 4.45, "band_gap_eV": 0.0, "magnetic_order": "ferromagnetic", "net_spin_moment_μB_per_formula_unit": 2.0, "largest_atomic_spin_moment_μB": 0.75}, "measured": ["Measured at an unlisted temperature: a = 4.153 Å and c = 16.560 Å (Ozawa et al., Journal of Solid State Chemistry 153, 275, 2000; COD 1521710). The relaxed volume is 4.7% larger. In the measured cell, the relaxed fractional coordinates put every atom within 0.02 Å of its measured place."], "notes_on_the_results": {"notes": ["Relaxed Na₂Ti₂Sb₂O: space group I4/mmm, 7 atoms in the primitive cell, 21.37 Å³ per atom, 4.45 g/cm³", "Neighbours: Na has 1 O at 3.01 Å and 5 Sb (4 at 3.16 and 1 at 3.30 Å). Ti has 2 O at 2.12 Å (180° apart), 4 Sb at 2.92 Å and 4 Ti at 3.00 Å. Sb has 4 Ti at 2.92 Å and 5 Na (4 at 3.16 and 1 at 3.30 Å). O has 4 Ti at 2.12 Å and 2 Na at 3.01 Å [OTi₄ square]. The shortest Na–Ti distance is 3.68 Å and Na–Na 3.77 Å.", "Elemental Sb couldn't be calculated in B3LYP, so there is no formation energy.", "Magnetism: undecided, since B3LYP can't rank its best parallel and opposed orders. The results here are for the one that is ferromagnetic, with a net moment of 2.00 μB per formula unit (μ₀M = 0.156 T). The pairs that O bridges at over 140° are Ti–O–Ti at 4.24 Å (180°). The moments within atomic spheres, whose radii are about 0.4 of each atom's shortest bond and so grow with it, are Ti 0.75, Sb −0.07, O −0.03 μB. r²SCAN searched the magnetic orders from nine collinear starts, and its best with opposed spins was then relaxed in B3LYP too. In B3LYP that lies 22 meV per Ti above parallel spins, give or take 70 on these k-meshes, which is too little to rank them. Only one of the two has a gap, so they may differ in the state of their orbitals and not just in the coupling of their spins. In r²SCAN itself, the best order with opposed spins lies 24 meV per Ti below parallel spins.", "The d or f electrons can settle in several states. Started from orbitals that a U had ordered, they end 45 meV per atom lower than from the usual start, before B3LYP moves any atom, and that state is given. The U itself isn't in the result.", "r²SCAN had relaxed the crystal to 20.48 Å³ per atom.", "Band gap (B3LYP): none, so it is a metal."]}, "run_times": {"this_calculation": ["r²SCAN single point, 12 runs: from 6 s (7 atoms, 243 k-points, light settings) to 29 s (7 atoms, 576 k-points, spin-polarised) on 4 vCPUs, summing to 2.9 min.", "r²SCAN single point, 10 runs (spin-polarised): from 8 s (28 atoms, 18 k-points) to 84 s (28 atoms, 144 k-points) on 16 vCPUs, summing to 3.9 min.", "r²SCAN relaxation, 3 runs (spin-polarised): from 10 s (7 atoms, 243 k-points, 5 steps) to 36 s (28 atoms, 75 k-points, 5 steps) on 16 vCPUs (AMD EPYC), summing to 72 s.", "B3LYP single point (28 atoms, 18 k-points, spin-polarised): 74 s on 32 vCPUs (AMD EPYC).", "PBEsol+U single point, 4 runs (spin-polarised): from 10 s (7 atoms, 25 k-points) to 28 s (28 atoms, 9 k-points) on 4 vCPUs (Intel Xeon), summing to 74 s.", "PBEsol+U search for the lowest filling of the orbitals, 2 runs (spin-polarised, light settings): 22 s (7 atoms, 25 k-points) and 3.0 min (28 atoms, 9 k-points) on 4 vCPUs (Intel Xeon).", "B3LYP single point (28 atoms, 18 k-points, spin-polarised): 7.7 min on 32 vCPUs (AMD EPYC).", "B3LYP single point, 3 runs (7 atoms, 72 k-points, spin-polarised): 56 s to 4.8 min each on 16 vCPUs, summing to 7.2 min.", "B3LYP relaxation (7 atoms, 72 k-points, spin-polarised, 5 steps): 2.6 min on 16 vCPUs (AMD EPYC).", "B3LYP relaxation (28 atoms, 18 k-points, spin-polarised, 7 steps): 3.0 min on 32 vCPUs (AMD EPYC).", "Together these used 11 vCPU-hours."]}}